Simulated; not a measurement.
{"formula": "YMgNi2Ge2", "space_group": "P-3m1", "property": "relaxed structure and formation energy", "method": {"name": "r²SCAN", "program": "dft", "known_error": "On alloys and other crystals with few anions or none in our tests, it missed measured formation enthalpies by 0.05 eV per atom and volumes by 1.5% on average. Its competing phases and elements may have used any of our builds. Put on one zero, their energies agreed within 0.13 meV per atom in nine of ten, but about one magnetic run in fifty ended in another state."}, "notes": ["A learned potential took the relaxation's first steps, and DFT finished it. No distortion of lower symmetry was looked for, except any that an order of spins or orbitals brings, so the crystal may be unstable against one.", "The hull is built from a list of measured and predicted phases of these elements, in the same method. Most of those were relaxed by a learned potential and then loosely by DFT, which in a few left the potential's cell as it was.", "In our tests the cohesive energies of 22 transition metals missed by 0.4 eV per atom on average, and a compound carries its elements' errors in proportion.", "The states at the Fermi level are averaged over about 0.1 eV.", "Our list of phases has no other structure of this formula, so none was compared."], "structure": {"cell": {"a": 4.116, "c": 6.663}, "sites": [["Y", "1a", 0, 0, 0], ["Mg", "1b", 0, 0, 0.5], ["Ni", "2d", "1/3", "2/3", 0.3253], ["Ge", "2d", "1/3", "2/3", 0.7186]], "relaxed_in": "r²SCAN", "before_relaxation": {"source": "a calculated one from the Alexandria database", "space_group": "P-3m1", "cell": {"a": 4.153, "c": 6.686}, "sites": [["Y", "1a", 0, 0, 0], ["Mg", "1b", 0, 0, 0.5], ["Ni", "2d", "1/3", "2/3", 0.3226], ["Ge", "2d", "1/3", "2/3", 0.7212]]}}, "values": {"formation_energy_eV_per_atom": -0.614, "energy_above_hull_meV_per_atom": 10, "cohesive_energy_eV_per_atom": 4.43, "band_gap_eV": 0.0, "states_at_fermi_level_per_eV_per_atom": 0.49, "unenhanced_sommerfeld_coefficient_mJ_per_K2_per_mol_of_atoms": 1.15, "density_g_per_cm3": 6.38, "volume_Å3_per_atom": 16.29, "magnetic_order": "none", "dimensions_of_bonding": 3, "is_polar": false, "nearest_neighbours_Å": {"Ni–Ge": 2.39, "Mg–Ni": 2.65, "Y–Ge": 3.03}, "neighbours": {"Y": "6 Ge at 3.03 Å, 6 Ni at 3.22 Å and 2 Mg at 3.33 Å", "Mg": "6 Ni at 2.65 Å, 6 Ge at 2.79 Å and 2 Y at 3.33 Å", "Ni": "4 Ge (3 at 2.39 and 1 at 2.62 Å), 3 Mg at 2.65 Å and 3 Y at 3.22 Å", "Ge": "4 Ni (3 at 2.39 and 1 at 2.62 Å), 3 Mg at 2.79 Å and 3 Y at 3.03 Å"}, "shortest_distances_of_other_pairs_Å": {"Ni–Ni": 3.33, "Ge–Ge": 3.76}, "lowest_mixture_of_other_formulas": [{"formula": "YNi2Ge2", "space_group": "I4/mmm", "share_of_atoms": 0.417, "formation_energy_eV_per_atom": -0.717, "structure_is_from": "the Materials Project"}, {"formula": "YNiGe", "space_group": "Pnma", "share_of_atoms": 0.25, "formation_energy_eV_per_atom": -0.831, "structure_is_from": "the Materials Project"}, {"formula": "Mg2Ge", "space_group": "Fm-3m", "share_of_atoms": 0.167, "formation_energy_eV_per_atom": -0.351, "structure_is_from": "the Materials Project"}, {"formula": "Mg2Ni3Ge", "space_group": "R-3m", "share_of_atoms": 0.167, "formation_energy_eV_per_atom": -0.355, "structure_is_by_analogy": true}], "energy_above_that_mixture_meV_per_atom": 10}, "notes_on_the_results": {"notes": ["The formation energy is relative to hcp Y (ferromagnetic in r²SCAN, unlike the real metal; the moments lower that metal by about 40 meV per Y atom), hcp Mg, ferromagnetic fcc Ni and diamond Ge.", "No lower state came from starting with parallel or opposed spins."]}, "run_times": {"relaxation_and_ground_state": ["The learned potential PET-OMat, first guess at the structure, which DFT may not use (6 atoms): 10 s on 4 vCPUs (AMD EPYC).", "r²SCAN single point, 11 runs: from 7 s (6 atoms, 450 k-points, light settings) to 21 s (12 atoms, 225 k-points, spin-polarised, light settings) on 4 vCPUs (AMD EPYC), summing to 2.1 min.", "r²SCAN single point, 2 runs (12 atoms, 288 k-points, spin-polarised, light settings): 16 to 17 s each on 16 vCPUs (AMD EPYC).", "r²SCAN relaxation (6 atoms, 450 k-points, 5 steps): 14 s on 4 vCPUs (AMD EPYC).", "r²SCAN relaxation (6 atoms, 1,125 k-points, 3 steps): 9 s on 16 vCPUs (AMD EPYC).", "r²SCAN single point with band energies (6 atoms, 450 k-points, bands at 258 k-points): 18 s on 4 vCPUs (AMD EPYC).", "Together these used 22 vCPU-minutes."]}}